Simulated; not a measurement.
{"material": "Si₀.₂₁₈₇₅Ge₀.₇₈₁₂₅/Si on Si₀.₇₅Ge₀.₂₅(110)", "family": "junctions of silicon, germanium and tin", "design": {"substrate": "Si0.75Ge0.25", "face": "110", "first": "Si0.21875Ge0.78125", "second": "Si"}, "junction": "Si₀.₂₁₈₇₅Ge₀.₇₈₁₂₅/Si on Si₀.₇₅Ge₀.₂₅(110)", "substrate": "Si0.75Ge0.25", "face": "110", "method": "VASP. Each layer is strained to the substrate's lattice and relaxed in r²SCAN+rVV10. Its band edges are HSE06's, plus the shift that spin–orbit coupling gives the valence edge in r²SCAN. A superlattice of the two, relaxed in r²SCAN, lines them up. An alloy's conduction edge is the centre of its lowest unfolded valley. Its valence edge comes from the centre of its cell's three top levels, split again by the standard three-band formula, with its parents' calculated splitting under this strain and the cell's own strength of spin–orbit coupling.", "check_against_measurements": {"summary": "Against 19 measured junctions on (001), the barrier for holes missed by 0.10 eV on average, which passed narrowly. Most were measured by only one laboratory each, 17 have pure silicon as one side, and only three differ in tin, by up to 10%. The four barriers for electrons all join silicon to alloys with at most 35% germanium, so those in germanium-rich or tin alloys are unchecked, as are junctions of germanium with its tin alloys, the (110) face and the gaps.", "properties": {"barrier for holes": {"bar": "met", "least_change_taken_as_resolved": "0.2 eV"}, "barrier for electrons": {"bar": "missed, with only four measured junctions against the six needed, though those were 0.05 eV off on average", "least_change_taken_as_resolved": "0.2 eV"}}}, "limits": "The atoms are at rest and the interfaces abrupt. Each layer is taken as coherent and uniform, whether or not it could be grown so. This method's gaps are mostly too small, by up to about 0.3 eV in cubic III–V compounds, 0.5 in cubic II–VI ones and 0.9 in ZnO, so it can close a narrow gap that is really open. Against the centre of the top levels in cells of 256 atoms, in r²SCAN without spin–orbit coupling, an alloy's valence edge was mostly within 0.04 eV, but up to 0.12 too low in alloys of very unlike anions, whose highest, partly localised level lay up to 0.18 above it. The small cell also mixes the valleys, so the conduction edge can lie 0.3 eV above the cell's lowest level, and is then uncertain by about 0.1.", "definition": "A barrier is the step in energy that a carrier meets in passing from the first layer into the second, as the mean of the superlattice's two interfaces. For electrons it is the second layer's conduction edge less the first's, and for holes the first layer's valence edge less the second's.", "barriers_eV": {"HSE06": {"electrons": -0.298, "holes": 0.657}, "HSE06 with spin–orbit coupling": {"electrons": -0.298, "holes": 0.719}}, "alignment_as_calculated": "of type II, with electrons in the second layer and holes in the first, whose edges lie 0.33 eV apart", "first_layer": {"material": "Si0.21875Ge0.78125", "cell": "one special quasirandom structure of 32 atoms", "unstrained_a_by_Vegards_law_A": 5.602, "mean_strain_in_plane_percent": -2.07, "strain_along_growth_axis_percent": 0.89, "mean_tensile_stress_in_plane_GPa": -3.9, "mean_bond_lengths_A": {"Ge–Ge": 2.417, "Si–Ge": 2.376, "Si–Si": 2.351}, "band_gap_eV": {"HSE06": 0.696, "HSE06 with spin–orbit coupling": 0.631}, "HSE06_valleys_above_conduction_edge_eV": {"Δ": [0.23, 0.23, 0.0], "X": [0.36, 0.37, 0.01], "L": [0.58, 0.58, 0.19, 0.19], "Γ": [1.05]}, "splitting_of_top_two_valence_bands_from_its_parents_under_this_strain_eV": 0.116, "small_cells_own_highest_level_above_the_valence_edge_eV": -0.008, "structure_before_relaxing": {"cell_A": [[7.758, 0.0, 0.0], [0.0, 10.972, 0.0], [0.0, 0.0, 8.023]], "symbols": ["Ge", "Si", "Ge", "Si", "Si", "Si", "Ge", "Ge", "Ge", "Si", "Ge", "Si", "Ge", "Ge", "Ge", "Ge", "Ge", "Ge", "Si", "Ge", "Ge", "Ge", "Ge", "Ge", "Ge", "Ge", "Ge", "Ge", "Ge", "Ge", "Ge", "Ge"], "positions_A": [[0.0, 0.0, 1.003], [0.0, 1.372, 3.008], [1.94, 2.743, 3.008], [1.94, 4.114, 1.003], [0.0, 0.0, 5.014], [0.0, 1.372, 7.02], [1.94, 2.743, 7.02], [1.94, 4.114, 5.014], [0.0, 5.486, 1.003], [0.0, 6.858, 3.008], [1.94, 8.229, 3.008], [1.94, 9.6, 1.003], [0.0, 5.486, 5.014], [0.0, 6.858, 7.02], [1.94, 8.229, 7.02], [1.94, 9.6, 5.014], [3.879, 0.0, 1.003], [3.879, 1.372, 3.008], [5.819, 2.743, 3.008], [5.819, 4.114, 1.003], [3.879, 0.0, 5.014], [3.879, 1.372, 7.02], [5.819, 2.743, 7.02], [5.819, 4.114, 5.014], [3.879, 5.486, 1.003], [3.879, 6.858, 3.008], [5.819, 8.229, 3.008], [5.819, 9.6, 1.003], [3.879, 5.486, 5.014], [3.879, 6.858, 7.02], [5.819, 8.229, 7.02], [5.819, 9.6, 5.014]]}, "structure_after_relaxing": {"cell_A": [[7.758, 0.0, 0.0], [0.0, 10.972, 0.0], [0.0, 0.0, 7.993]], "symbols": ["Ge", "Si", "Ge", "Si", "Si", "Si", "Ge", "Ge", "Ge", "Si", "Ge", "Si", "Ge", "Ge", "Ge", "Ge", "Ge", "Ge", "Si", "Ge", "Ge", "Ge", "Ge", "Ge", "Ge", "Ge", "Ge", "Ge", "Ge", "Ge", "Ge", "Ge"], "positions_A": [[0.02, 0.041, 1.002], [-0.016, 1.36, 3.015], [1.908, 2.75, 2.973], [1.923, 4.095, 1.004], [0.002, 0.064, 4.992], [0.008, 1.34, 6.976], [1.903, 2.756, 7.019], [1.929, 4.095, 4.992], [0.022, 5.494, 1.031], [0.009, 6.849, 2.99], [1.906, 8.255, 2.973], [1.924, 9.603, 1.006], [0.002, 5.52, 4.963], [0.003, 6.837, 7.0], [1.931, 8.273, 7.017], [1.901, 9.621, 4.989], [3.856, -0.013, 1.007], [3.896, 1.381, 2.989], [5.849, 2.719, 2.997], [5.837, 4.068, 1.03], [3.877, 0.018, 4.988], [3.871, 1.361, 7.002], [5.854, 2.728, 6.993], [5.832, 4.075, 4.964], [3.86, 5.456, 1.004], [3.871, 6.852, 2.993], [5.852, 8.224, 2.998], [5.831, 9.593, 1.003], [3.88, 5.485, 4.991], [3.875, 6.844, 6.998], [5.826, 8.246, 6.993], [5.857, 9.618, 4.992]]}}, "second_layer": {"material": "Si", "cell": "four atoms", "unstrained_a_by_Vegards_law_A": 5.432, "mean_strain_in_plane_percent": 0.99, "strain_along_growth_axis_percent": -0.47, "mean_tensile_stress_in_plane_GPa": 2.2, "mean_bond_lengths_A": {"Si–Si": 2.364}, "band_gap_eV": {"HSE06": 1.056, "HSE06 with spin–orbit coupling": 1.052}, "HSE06_valleys_above_conduction_edge_eV": {"Δ": [-0.0, -0.0, 0.05], "X": [0.15, 0.15, 0.1], "L": [0.95, 0.95, 1.1, 1.1], "Γ": [2.07]}, "r2SCAN_splitting_of_top_two_valence_bands_eV": 0.118, "structure_before_relaxing": {"cell_A": [[3.879, 0.0, 0.0], [0.0, 5.486, 0.0], [0.0, 0.0, 3.818]], "symbols": ["Si", "Si", "Si", "Si"], "positions_A": [[0.0, 0.0, 0.955], [0.0, 1.372, 2.864], [1.94, 2.743, 2.864], [1.94, 4.114, 0.955]]}, "structure_after_relaxing": {"cell_A": [[3.879, 0.0, 0.0], [0.0, 5.486, 0.0], [0.0, 0.0, 3.823]], "symbols": ["Si", "Si", "Si", "Si"], "positions_A": [[0.0, -0.005, 0.956], [-0.0, 1.376, 2.867], [1.94, 2.738, 2.867], [1.94, 4.119, 0.956]]}}, "superlattice_before_relaxing": {"cell_A": [[7.758, 0.0, 0.0], [0.0, 10.972, 0.0], [0.0, 0.0, 31.278]], "symbols": ["Ge", "Si", "Ge", "Si", "Si", "Si", "Ge", "Ge", "Ge", "Si", "Ge", "Si", "Ge", "Ge", "Ge", "Ge", "Ge", "Ge", "Si", "Ge", "Ge", "Ge", "Ge", "Ge", "Ge", "Ge", "Ge", "Ge", "Ge", "Ge", "Ge", "Ge", "Ge", "Si", "Ge", "Si", "Si", "Si", "Ge", "Ge", "Ge", "Si", "Ge", "Si", "Ge", "Ge", "Ge", "Ge", "Ge", "Ge", "Si", "Ge", "Ge", "Ge", "Ge", "Ge", "Ge", "Ge", "Ge", "Ge", "Ge", "Ge", "Ge", "Ge", "Si", "Si", "Si", "Si", "Si", "Si", "Si", "Si", "Si", "Si", "Si", "Si", "Si", "Si", "Si", "Si", "Si", "Si", "Si", "Si", "Si", "Si", "Si", "Si", "Si", "Si", "Si", "Si", "Si", "Si", "Si", "Si", "Si", "Si", "Si", "Si", "Si", "Si", "Si", "Si", "Si", "Si", "Si", "Si", "Si", "Si", "Si", "Si", "Si", "Si", "Si", "Si", "Si", "Si", "Si", "Si", "Si", "Si", "Si", "Si", "Si", "Si", "Si", "Si"], "positions_A": [[0.02, 0.041, 1.002], [7.743, 1.36, 3.015], [1.908, 2.75, 2.973], [1.923, 4.095, 1.004], [0.002, 0.064, 4.992], [0.008, 1.34, 6.976], [1.903, 2.756, 7.019], [1.929, 4.095, 4.992], [0.022, 5.494, 1.031], [0.009, 6.849, 2.99], [1.906, 8.255, 2.973], [1.924, 9.603, 1.006], [0.002, 5.52, 4.963], [0.003, 6.837, 7.0], [1.931, 8.273, 7.017], [1.901, 9.621, 4.989], [3.856, 10.959, 1.007], [3.896, 1.381, 2.989], [5.849, 2.719, 2.997], [5.837, 4.068, 1.03], [3.877, 0.018, 4.988], [3.871, 1.361, 7.002], [5.854, 2.728, 6.993], [5.832, 4.075, 4.964], [3.86, 5.456, 1.004], [3.871, 6.852, 2.993], [5.852, 8.224, 2.998], [5.831, 9.593, 1.003], [3.88, 5.485, 4.991], [3.875, 6.844, 6.998], [5.826, 8.246, 6.993], [5.857, 9.618, 4.992], [0.02, 0.041, 8.995], [7.743, 1.36, 11.008], [1.908, 2.75, 10.966], [1.923, 4.095, 8.997], [0.002, 0.064, 12.985], [0.008, 1.34, 14.969], [1.903, 2.756, 15.011], [1.929, 4.095, 12.985], [0.022, 5.494, 9.024], [0.009, 6.849, 10.983], [1.906, 8.255, 10.966], [1.924, 9.603, 8.999], [0.002, 5.52, 12.956], [0.003, 6.837, 14.993], [1.931, 8.273, 15.01], [1.901, 9.621, 12.981], [3.856, 10.959, 9.0], [3.896, 1.381, 10.982], [5.849, 2.719, 10.99], [5.837, 4.068, 9.023], [3.877, 0.018, 12.981], [3.871, 1.361, 14.995], [5.854, 2.728, 14.986], [5.832, 4.075, 12.956], [3.86, 5.456, 8.996], [3.871, 6.852, 10.986], [5.852, 8.224, 10.991], [5.831, 9.593, 8.996], [3.88, 5.485, 12.984], [3.875, 6.844, 14.991], [5.826, 8.246, 14.985], [5.857, 9.618, 12.984], [0.0, 10.967, 16.941], [0.0, 1.376, 18.853], [1.94, 2.738, 18.853], [1.94, 4.119, 16.941], [0.0, 10.967, 20.764], [0.0, 1.376, 22.676], [1.94, 2.738, 22.676], [1.94, 4.119, 20.764], [0.0, 10.967, 24.587], [0.0, 1.376, 26.499], [1.94, 2.738, 26.499], [1.94, 4.119, 24.587], [0.0, 10.967, 28.41], [0.0, 1.376, 30.322], [1.94, 2.738, 30.322], [1.94, 4.119, 28.41], [0.0, 5.481, 16.941], [0.0, 6.862, 18.853], [1.94, 8.224, 18.853], [1.94, 9.605, 16.941], [0.0, 5.481, 20.764], [0.0, 6.862, 22.676], [1.94, 8.224, 22.676], [1.94, 9.605, 20.764], [0.0, 5.481, 24.587], [0.0, 6.862, 26.499], [1.94, 8.224, 26.499], [1.94, 9.605, 24.587], [0.0, 5.481, 28.41], [0.0, 6.862, 30.322], [1.94, 8.224, 30.322], [1.94, 9.605, 28.41], [3.879, 10.967, 16.941], [3.879, 1.376, 18.853], [5.819, 2.738, 18.853], [5.819, 4.119, 16.941], [3.879, 10.967, 20.764], [3.879, 1.376, 22.676], [5.819, 2.738, 22.676], [5.819, 4.119, 20.764], [3.879, 10.967, 24.587], [3.879, 1.376, 26.499], [5.819, 2.738, 26.499], [5.819, 4.119, 24.587], [3.879, 10.967, 28.41], [3.879, 1.376, 30.322], [5.819, 2.738, 30.322], [5.819, 4.119, 28.41], [3.879, 5.481, 16.941], [3.879, 6.862, 18.853], [5.819, 8.224, 18.853], [5.819, 9.605, 16.941], [3.879, 5.481, 20.764], [3.879, 6.862, 22.676], [5.819, 8.224, 22.676], [5.819, 9.605, 20.764], [3.879, 5.481, 24.587], [3.879, 6.862, 26.499], [5.819, 8.224, 26.499], [5.819, 9.605, 24.587], [3.879, 5.481, 28.41], [3.879, 6.862, 30.322], [5.819, 8.224, 30.322], [5.819, 9.605, 28.41]]}, "superlattice_after_relaxing": {"cell_A": [[7.758, 0.0, 0.0], [0.0, 10.972, 0.0], [0.0, 0.0, 31.278]], "symbols": ["Ge", "Si", "Ge", "Si", "Si", "Si", "Ge", "Ge", "Ge", "Si", "Ge", "Si", "Ge", "Ge", "Ge", "Ge", "Ge", "Ge", "Si", "Ge", "Ge", "Ge", "Ge", "Ge", "Ge", "Ge", "Ge", "Ge", "Ge", "Ge", "Ge", "Ge", "Ge", "Si", "Ge", "Si", "Si", "Si", "Ge", "Ge", "Ge", "Si", "Ge", "Si", "Ge", "Ge", "Ge", "Ge", "Ge", "Ge", "Si", "Ge", "Ge", "Ge", "Ge", "Ge", "Ge", "Ge", "Ge", "Ge", "Ge", "Ge", "Ge", "Ge", "Si", "Si", "Si", "Si", "Si", "Si", "Si", "Si", "Si", "Si", "Si", "Si", "Si", "Si", "Si", "Si", "Si", "Si", "Si", "Si", "Si", "Si", "Si", "Si", "Si", "Si", "Si", "Si", "Si", "Si", "Si", "Si", "Si", "Si", "Si", "Si", "Si", "Si", "Si", "Si", "Si", "Si", "Si", "Si", "Si", "Si", "Si", "Si", "Si", "Si", "Si", "Si", "Si", "Si", "Si", "Si", "Si", "Si", "Si", "Si", "Si", "Si", "Si", "Si"], "positions_A": [[0.02, 0.033, 1.005], [7.741, 1.352, 3.014], [1.906, 2.75, 2.951], [1.927, 4.088, 0.969], [0.002, 0.066, 4.993], [0.007, 1.338, 6.975], [1.902, 2.755, 7.011], [1.928, 4.089, 4.978], [0.021, 5.507, 0.988], [0.009, 6.842, 2.969], [1.905, 8.256, 2.957], [1.928, 9.584, 0.971], [0.001, 5.518, 4.95], [0.004, 6.834, 6.993], [1.931, 8.272, 7.009], [1.899, 9.619, 4.977], [3.856, 10.97, 0.96], [3.897, 1.375, 2.965], [5.85, 2.72, 2.98], [5.832, 4.06, 1.001], [3.877, 0.018, 4.974], [3.871, 1.358, 6.995], [5.855, 2.727, 6.988], [5.832, 4.071, 4.953], [3.859, 5.473, 0.975], [3.87, 6.849, 2.982], [5.852, 8.226, 2.979], [5.828, 9.571, 0.959], [3.879, 5.483, 4.981], [3.874, 6.841, 6.992], [5.826, 8.245, 6.985], [5.858, 9.617, 4.979], [0.021, 0.039, 8.993], [7.743, 1.357, 11.005], [1.907, 2.75, 10.964], [1.922, 4.092, 8.992], [-0.002, 0.069, 12.985], [-0.002, 1.325, 14.982], [1.905, 2.744, 15.019], [1.927, 4.088, 12.991], [0.022, 5.492, 9.022], [0.01, 6.845, 10.984], [1.905, 8.256, 10.963], [1.923, 9.6, 8.993], [-0.001, 5.523, 12.965], [-0.003, 6.827, 15.019], [1.933, 8.266, 15.009], [1.898, 9.619, 12.982], [3.856, 10.958, 8.999], [3.896, 1.379, 10.986], [5.85, 2.716, 10.988], [5.836, 4.064, 9.021], [3.88, 0.018, 12.992], [3.881, 1.347, 15.025], [5.854, 2.749, 15.011], [5.834, 4.067, 12.958], [3.858, 5.454, 8.995], [3.868, 6.848, 10.99], [5.853, 8.22, 10.995], [5.832, 9.588, 8.995], [3.883, 5.483, 12.993], [3.883, 6.837, 15.01], [5.825, 8.271, 15.022], [5.86, 9.613, 12.993], [0.001, 10.974, 16.937], [0.001, 1.384, 18.85], [1.94, 2.737, 18.871], [1.935, 4.126, 16.975], [0.0, 10.967, 20.761], [0.001, 1.378, 22.675], [1.94, 2.74, 22.683], [1.94, 4.124, 20.776], [0.0, 10.97, 24.589], [-0.0, 1.378, 26.503], [1.94, 2.738, 26.502], [1.939, 4.121, 24.593], [0.003, 10.963, 28.413], [0.007, 1.392, 30.308], [1.937, 2.748, 30.314], [1.941, 4.126, 28.406], [0.001, 5.467, 16.982], [0.0, 6.869, 18.87], [1.939, 8.222, 18.865], [1.937, 9.625, 16.975], [0.0, 5.483, 20.776], [0.0, 6.865, 22.684], [1.939, 8.226, 22.684], [1.94, 9.607, 20.773], [0.0, 5.483, 24.592], [-0.001, 6.866, 26.5], [1.94, 8.225, 26.503], [1.94, 9.609, 24.594], [0.003, 5.479, 28.406], [0.006, 6.873, 30.299], [1.937, 8.23, 30.323], [1.941, 9.609, 28.411], [3.879, 10.956, 16.985], [3.879, 1.383, 18.873], [5.819, 2.737, 18.867], [5.824, 4.127, 16.97], [3.88, 10.967, 20.776], [3.879, 1.379, 22.683], [5.819, 2.74, 22.682], [5.819, 4.123, 20.773], [3.88, 10.969, 24.59], [3.88, 1.38, 26.497], [5.819, 2.741, 26.504], [5.82, 4.121, 24.592], [3.877, 10.968, 28.402], [3.871, 1.391, 30.295], [5.82, 2.718, 30.3], [5.818, 4.126, 28.413], [3.879, 5.463, 16.967], [3.88, 6.865, 18.86], [5.82, 8.222, 18.868], [5.823, 9.628, 16.984], [3.88, 5.484, 20.772], [3.88, 6.866, 22.682], [5.82, 8.226, 22.683], [5.819, 9.607, 20.774], [3.88, 5.482, 24.59], [3.881, 6.866, 26.497], [5.819, 8.228, 26.497], [5.82, 9.609, 24.589], [3.876, 5.483, 28.404], [3.873, 6.87, 30.305], [5.82, 8.199, 30.287], [5.817, 9.611, 28.405]]}, "run_times": ["r²SCAN+rVV10 relaxation of a strained layer in VASP, 2 runs (4 to 32 atoms): 63 to 1,444 s each on 16 vCPUs (AMD EPYC, Intel Xeon).", "r²SCAN and HSE06 levels of a strained layer in VASP, 2 runs (4 to 32 atoms): 29 to 3,837 s each on 16 vCPUs (AMD EPYC).", "r²SCAN levels of a strained layer, without and with spin–orbit coupling, in VASP, 2 runs (4 to 32 atoms): 26 to 798 s each on 16 vCPUs (AMD EPYC, Intel Xeon).", "r²SCAN relaxation of the superlattice in VASP (128 atoms): 1,089 s on 60 vCPUs (AMD EPYC)."]}